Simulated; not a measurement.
{"formula": "K3RhO3", "space_group": "P-1", "property": "band gap", "method": {"name": "HSE06, without phonons or spin–orbit coupling, but for the values that name the coupling", "program": "dft", "known_error": "In our tests on 13 compounds of Ru, Rh or Os without moments, to which it gave under 2.3 eV, HSE06's gap was always wider than the measured one, by 0.35 eV on average."}, "notes": ["If this gap lies between the filled and the empty d levels of Rh, excitations within that shell can absorb light far below it.", "HSE06's band edges were sought on its k-mesh, at points where the ground state's bands lie at or near their edges, and where its own levels pointed to a narrower gap. So a place that symmetry doesn't fix is usually taken from those bands, and is only rough.", "Coordinates of k are in the reciprocal axes of the conventional cell."], "caution": "The crystal's structure or ground state is in some doubt; see the notes after the results.", "values": {"band_gap_eV": 2.6, "gap_type": "indirect", "valence_top_at": "near k = (0.04, 0.31, −0.44)", "conduction_bottom_at": "zone-boundary point k = (0.5, −0.5, 0)", "least_direct_gap_eV": 2.63, "least_direct_gap_at": "zone-boundary point k = (0.5, −0.5, 0)", "band_gap_with_spin_orbit_eV": 2.59}, "structure": {"cell": {"a": 6.172, "b": 6.405, "c": 7.314, "alpha": 83.81, "beta": 101.08, "gamma": 100.96}, "sites": [["K", "2i", 0.2688, 0.1784, 0.4549], ["K", "2i", 0.2618, 0.1835, 0.9464], ["K", "2i", 0.2465, 0.6368, 0.2344], ["Rh", "2i", 0.2766, 0.7381, 0.7529], ["O", "2i", 0.0338, 0.7469, 0.8621], ["O", "2i", 0.3294, 0.5016, 0.6607], ["O", "2i", 0.4906, 0.98, 0.7505]], "relaxed_in": "r²SCAN", "starting_structure": "a calculated one from the Open Quantum Materials Database"}, "ground_state": {"method": "r²SCAN", "program": "dft", "energy_above_hull_meV_per_atom": 51, "band_gap_eV": 1.11, "magnetic_order": "none"}, "notes_on_the_results": {"notes": ["The gap with spin–orbit coupling is HSE06's, less the 0.01 eV that the coupling takes from the gap in r²SCAN on this structure.", "The remaining notes are on the crystal's structure and ground state.", "The crystal's relaxation moved far from the starting structure.", "Started from a learned potential's guess instead, DFT relaxes the crystal into another form, with space group Cmcm and 19.43 Å³ per atom, which is 34 meV per atom lower, and which the energy above the hull doesn't count."]}, "run_times": {"this_property": ["HSE06 single point with band energies (14 atoms, 60 k-points, bands at 8 k-points): 37 s on 16 vCPUs (Intel Xeon).", "r²SCAN+SOC single point with band energies (14 atoms, 40 k-points, with a search for the band edges over many further k-points): 13 s on 16 vCPUs (AMD EPYC).", "Together these used 13 vCPU-minutes.", "Of these, the runs added for a study of the band edges with spin–orbit coupling (methods run: r²SCAN+SOC) used 3.5 vCPU-minutes.", "A calculation may also rest on runs that weren't added for it."]}}